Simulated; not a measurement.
{"formula": "Sr3Ag4Ge2", "space_group": "C2/m", "property": "electric field gradients and quadrupole couplings", "method": {"name": "r²SCAN", "program": "dft", "known_error": "In our tests on 74 crystals, 83 quadrupole couplings of various elements lay typically 10% from the measured ones, and within 25% four times in five, though small ones can be far off."}, "notes": ["The gradients are for atoms at rest. Vzz is the tensor's principal value of largest size. A coupling is the size of eQVzz/h, for the isotope's tabulated quadrupole moment Q (Stone, IAEA, INDC(NDS)-0833, 2021). A site's number counts its element's sites in the structure's order."], "caution": "Some of these results are doubtful; see the notes after them.", "values": {"sites": {"Sr1": {"Vzz_1e21_V_per_m2": 2.97, "asymmetry": 0.6, "isotope": "87Sr", "quadrupole_coupling_size_MHz": 21.9, "highest_NQR_line_MHz": 3.54}, "Sr2": {"Vzz_1e21_V_per_m2": 3.12, "asymmetry": 0.79, "isotope": "87Sr", "quadrupole_coupling_size_MHz": 23.0, "highest_NQR_line_MHz": 3.64}, "Ag1": {"Vzz_1e21_V_per_m2": -14.1, "asymmetry": 0.68}, "Ag2": {"Vzz_1e21_V_per_m2": 11.5, "asymmetry": 0.77}, "Ge": {"Vzz_1e21_V_per_m2": -4.96, "asymmetry": 0.64, "Vzz_axis": "at 84° to its shortest bond (to Ag)", "isotope": "73Ge", "quadrupole_coupling_size_MHz": 23.5, "highest_NQR_line_MHz": 3.79}}}, "structure": {"cell": {"a": 11.669, "b": 4.6, "c": 9.026, "beta": 102.74}, "sites": [["Sr", "2a", 0, 0, 0], ["Sr", "4i", 0.3288, 0, 0.3387], ["Ag", "4i", 0.0543, 0, 0.3788], ["Ag", "4i", 0.2842, 0, 0.9355], ["Ge", "4i", 0.4008, 0, 0.7189]], "relaxed_in": "r²SCAN", "starting_structure": "a calculated one from the Alexandria database"}, "ground_state": {"method": "r²SCAN", "program": "dft", "energy_above_hull_meV_per_atom": 45, "magnetic_order": "none"}, "notes_on_the_results": {"notes": ["By Löwdin's projections, Ge's p orbital along the axis of Vzz holds 1.24 electrons, and the two across it 1.08 each on average. These counts move charge from anions to cations, so they compare only between sites with like neighbours, and to about 0.03 electron. In our tests an imbalance of under 0.2 electron followed the gradient poorly.", "At Sr1, Sr2, Ag1 and Ag2, a coarser mesh of k-points may change the gradient by up to a quarter, or by 0.04 × 10²¹ V/m² where it is small."]}, "run_times": {"this_property": ["r²SCAN single point with electric field gradients, 2 runs (9 atoms): 23 s (810 k-points) and 41 s (1,728 k-points) on 16 vCPUs (AMD EPYC).", "r²SCAN single point (9 atoms, 450 k-points): 20 s on 16 vCPUs (AMD EPYC).", "Together these used 22 vCPU-minutes."]}}